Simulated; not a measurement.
{"formula": "Ca2MnCrO6", "space_group": "P-1", "property": "magnetic ordering temperature, exchange couplings and magnons", "method": {"name": "r²SCAN+U (U = 1.7 eV on Mn and 1 eV on Cr) fit to collinear orders' energies, with a classical Monte Carlo", "program": "The DFT code and UppASD 6.0.2", "known_error": "On oxides and fluorides with a U it was mostly too low, and came within a quarter of the measured ordering temperature for 7 of 9 in our first test but only 1 of 11 in a second, where it gave 0.1 to 2 times the measured one, and it was far too high for a ferromagnetic iodide."}, "notes": ["These values belong to the calculated collinear order, which may well not be the real one, and another order would have others.", "The couplings are from the energies of collinear orders, with the relaxed crystal held. 63 runs were made, in cells of up to 40 atoms. The k-meshes have 48 to 96 points.", "The model leaves out anisotropy, which can hold a collinear order against a small gain.", "The Curie–Weiss temperature is much rougher than an ordering temperature, and can have the wrong sign where couplings compete.", "A coupling's neighbours are the number of such pairs that an atom of its first site has, on average.", "With a U the couplings and magnons may still be too strong. Classical spins order too low, which can hide that in the temperature.", "An element's sites are numbered as they come in the structure.", "The remaining notes are on the crystal's structure and ground state.", "In our tests on oxides, the gap in r²SCAN with a U missed measured ones by 0.5 eV on average, and was about as often too wide as too narrow.", "r²SCAN+U can choose the wrong magnetic order, or give one to a crystal that really has none.", "With a U, an order of the d orbitals can distort a crystal far more than it really does."], "caution": "Some of these results are doubtful; see the notes after them.", "structure": {"cell": {"a": 5.269, "b": 5.326, "c": 7.411, "alpha": 90.12, "beta": 90.13, "gamma": 90.14}, "sites": [["Ca", "2i", 0.0062, 0.5397, 0.2511], ["Ca", "2i", 0.4907, 0.0389, 0.2518], ["Mn", "1a", 0, 0, 0], ["Mn", "1b", 0, 0, 0.5], ["Cr", "1e", 0.5, 0.5, 0], ["Cr", "1h", 0.5, 0.5, 0.5], ["O", "2i", 0.0734, 0.0167, 0.7504], ["O", "2i", 0.2074, 0.2866, 0.0406], ["O", "2i", 0.2115, 0.2887, 0.4654], ["O", "2i", 0.284, 0.7916, 0.464], ["O", "2i", 0.2921, 0.7889, 0.034], ["O", "2i", 0.4362, 0.5109, 0.7495]], "relaxed_in": "r²SCAN+U (U = 1.7 eV on Mn and 1 eV on Cr)", "starting_structure": "a calculated one from the Open Quantum Materials Database"}, "values": {"curie_temperature_K": null, "mean_field_temperature_K": null, "curie_weiss_temperature_K": -71, "model_keeps_the_order": false, "magnon_bandwidth_meV": null, "mean_spins_with_what_they_induce_μB": {"Mn1": 3.0, "Mn2": 3.0, "Cr1": 2.0, "Cr2": 2.0}, "chief_couplings": [{"pair": "Mn1–Mn2", "distance_Å": 3.71, "neighbours": 2, "spins": "opposed", "J_meV": -5.1}, {"pair": "Mn1–Mn2", "distance_Å": 6.48, "neighbours": 2, "spins": "opposed", "J_meV": -0.44}, {"pair": "Cr1–Cr2", "distance_Å": 3.71, "neighbours": 2, "spins": "parallel", "J_meV": 9.6}, {"pair": "Cr1–Cr2", "distance_Å": 6.43, "neighbours": 2, "spins": "parallel", "J_meV": 0.5}, {"pair": "Cr1–Cr2", "distance_Å": 6.48, "neighbours": 2, "spins": "parallel", "J_meV": 0.47}, {"pair": "Mn1–Cr1", "distance_Å": 3.75, "neighbours": 2, "spins": "parallel", "J_meV": -6.3}, {"pair": "Mn1–Cr1", "distance_Å": 3.75, "neighbours": 2, "spins": "parallel", "J_meV": 0.7}, {"pair": "Mn2–Cr2", "distance_Å": 3.75, "neighbours": 2, "spins": "opposed", "J_meV": -10.6}, {"pair": "Mn2–Cr1", "distance_Å": 5.26, "neighbours": 2, "spins": "opposed", "J_meV": -2.0}, {"pair": "Mn2–Cr1", "distance_Å": 5.27, "neighbours": 2, "spins": "opposed", "J_meV": -1.4}, {"pair": "Mn1–Cr2", "distance_Å": 5.27, "neighbours": 4, "spins": "parallel", "J_meV": -1.8}, {"pair": "Cr2–Cr2", "distance_Å": 5.33, "neighbours": 2, "spins": "parallel", "J_meV": -1.6}, {"pair": "Cr2–Cr2", "distance_Å": 7.41, "neighbours": 2, "spins": "parallel", "J_meV": 1.5}, {"pair": "Mn1–Mn1", "distance_Å": 7.48, "neighbours": 2, "spins": "parallel", "J_meV": 3.3}, {"pair": "Mn2–Mn2", "distance_Å": 7.48, "neighbours": 2, "spins": "parallel", "J_meV": 2.5}, {"pair": "Cr1–Cr1", "distance_Å": 7.48, "neighbours": 2, "spins": "parallel", "J_meV": 1.3}]}, "ground_state": {"method": "r²SCAN+U", "program": "dft", "energy_above_hull_meV_per_atom": 35, "magnetic_order": "ferrimagnetic"}, "notes_on_the_results": {"notes": ["They are fitted to E = −Σ J e·e over pairs of unit vectors, so a positive J favours parallel spins. There are 34 couplings, out to 7.5 Å, which take in those of longer bonds. Of the couplings, 17 are too small to tell from none, and taken as none. The fit has no separate term for 4 bonds within that reach. The fit misses the energies by 0.43 meV per spin, where those energies span 32 meV per spin. So large a misfit could hide weak couplings that matter, so the results are rough. One of the orders lies 5.0 meV per spin below the calculated order.", "All of one atom's couplings add up to: Mn1 −1.09, Mn2 +44.2, Cr1 +19.6, Cr2 +34.9 meV. In such a sum each counts as positive where it favours this order. In the model, parallel spins lie 20 meV per spin above this order, with the structure held.", "Cooled in UppASD, the model ends in a spiral or canted state, 3.9 meV per spin below this order. That gain is 24.1% of the cooled state's energy. In that state the Mn1–Mn2 pairs at 3.71 Å that are opposed in this order have a mean cosine of +0.56, and the Mn1–Cr1 pairs at 3.75 Å that are parallel in this order have a mean cosine of −0.82.", "In a classical Monte Carlo (UppASD) the cooled state orders at 93 K, against 142 K in mean field. Since that state isn't the collinear order that was calculated, neither of its temperatures is given as a value. In a ferrimagnet the Curie–Weiss temperature describes only the susceptibility far above the transition, and says little about the transition itself.", "With the same couplings, quantum spins that all had one S would have mean-field and Curie–Weiss temperatures (S + 1)/S times as large as these classical ones. But the model's moments differ in size, and if the real spins do too, no such factor holds.", "The remaining notes are on the crystal's structure and ground state.", "The crystal's structure is within 0.1 Å of space group P2_1/m.", "The crystal's relaxation began in space group P2_1/m with 20 atoms in the primitive cell, and didn't keep that symmetry.", "In rougher runs, whose k-points may differ, another magnetic order has nearly the lowest one's energy, and a gap in r²SCAN+U that is about 0.4 eV wider."]}, "run_times": {"this_property": ["r²SCAN+U single point, 63 runs (spin-polarised): from 19 s (20 atoms, 96 k-points) to 2.0 min (40 atoms, 54 k-points) on 16 vCPUs (AMD EPYC), summing to 72 min.", "UppASD, classical Heisenberg Monte Carlo temperature scan with the model's ground state (4 spins and 29 couplings per cell, supercells of some thousands of spins): 37 s on 16 vCPUs (AMD EPYC).", "Together these used 19 vCPU-hours."]}}